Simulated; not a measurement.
{"formula": "La2Au3InGe4", "space_group": "P-4m2", "property": "plasma frequency and Fermi velocity", "method": {"name": "r²SCAN", "program": "The DFT code and BoltzTraP2 26.3.1", "known_error": "In our tests on 28 metals, its plasma frequencies missed the measured ones by 13% in the median and were mostly too high, most of all in the magnets Fe and FeSn, at 1.7 and 2.6 times the measured."}, "notes": ["BoltzTraP2 interpolated the bands from 3969 irreducible k-points. The sums over the Fermi surface are at 300 K, without spin–orbit coupling. The plasma frequency is Drude's, unscreened. All electrons are taken to have one mean free path λ, which isn't calculated. Correlations that make electrons heavier are left out."], "values": {"plasma_frequency_eV": 3.09, "rms_fermi_velocity_1e5_m_per_s": 5.18, "resistivity_times_mean_free_path_1e-16_ohm_m2": 30.1, "lowest_plasma_frequency_eV": 2.09, "highest_plasma_frequency_eV": 3.48, "resistivity_times_mean_free_path_along_best_axis_1e-16_ohm_m2": 24.6, "resistivity_times_mean_free_path_along_worst_axis_1e-16_ohm_m2": 54.6}, "structure": {"cell": {"a": 4.541, "c": 10.577}, "sites": [["La", "2g", 0, 0.5, 0.2614], ["Au", "1a", 0, 0, 0], ["Au", "2g", 0, 0.5, 0.6213], ["In", "1b", 0.5, 0.5, 0], ["Ge", "1c", 0.5, 0.5, 0.5], ["Ge", "1d", 0, 0, 0.5], ["Ge", "2g", 0, 0.5, 0.857]], "relaxed_in": "r²SCAN", "starting_structure": "a calculated one from the Alexandria database"}, "ground_state": {"method": "r²SCAN", "program": "dft", "energy_above_hull_meV_per_atom": 71, "magnetic_order": "none"}, "notes_on_the_results": {"notes": ["The plasma frequency is 3.48 eV in the ab plane and 2.09 along c, with a root mean square of 3.09. On their own k-mesh, these sums have 0.30 states per eV and atom at the Fermi level.", "The resistivity times λ is 24.6 × 10⁻¹⁶ Ω m² in the ab plane and 54.6 along c, with a harmonic mean of 30.1."]}, "run_times": {"this_property": ["r²SCAN single point with band energies (10 atoms, 196 k-points, bands at 42 k-points): 31 s on 4 vCPUs (AMD EPYC).", "r²SCAN single point with band energies, 12 runs (10 atoms, 196 k-points): from 14 s (bands at 105 k-points) to 81 s (bands at 1,323 k-points) on 16 vCPUs (AMD EPYC), summing to 8.6 min.", "BoltzTraP2, band interpolation and Boltzmann transport, 5 runs (10 atoms, 6 bands): from 3 s (42 irreducible k-points) to 16 s (1,507 irreducible k-points) on 4 vCPUs (AMD EPYC), summing to 38 s.", "BoltzTraP2, band interpolation and Boltzmann transport (10 atoms, 6 bands, 3,969 irreducible k-points): 2.1 min on 32 vCPUs (AMD EPYC).", "Together these used 3.5 vCPU-hours."]}}